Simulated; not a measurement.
{"step": "CH3* → CH2* + H*", "face": "Ru(10-15)", "about": "Part of a network of reactions for the thermal atomic layer deposition of Ru on itself. The slab was cut from the crystal at rev-vdW-DF2's lattice (a = 2.711, c = 4.276 Å), and is 7.2 Å thick, with its lowest 50% of atoms held. It has narrow (0001) terraces, between steps of both close-packed sorts. In rev-vdW-DF2's tests of this slab with Cl, CO and an adatom, a finer k-mesh than the energies' moved an energy of adsorption by up to 0.01 eV (0.6%), a wider cell (where the site was the same) by 0.01 eV (0.6%), and more held layers by 0.13 eV (7.0%), where the percentages are of those energies' mean size.", "method": "Plane-wave PAW DFT in our DFT code. rev-vdW-DF2 made the structures and vibrations, from starts that learned potentials proposed, and r²SCAN+rVV10, optB88-vdW and RPBE are single points on those structures. optB88-vdW is close kin to rev-vdW-DF2, so their agreement shows little, and RPBE has no dispersion, so it binds large fragments too weakly. A star marks what is adsorbed. Each fragment is alone in its cell on a clean face, where a film that grows is crowded and rough. Energies are electronic, with no zero-point energy unless they say so. The slab is Ru80, with its lowest 40 atoms held, in a cell of 1.35 nm² by 22.5 Å, with a dipole correction. Its k-mesh is 2×2 shifted for structures and 3×3 for energies, which are extrapolated from a Gaussian smearing of 0.2 eV. Each energy had a search for lower electronic states. rev-vdW-DF2's also tested for a magnet, and the other methods have spin only where it found one. Wavenumbers are with the slab held still, so by the reduced mass the stretch of a bond to one of its atoms is too low, by up to about half where that atom is much the lighter. Reactants and products are each at their lowest found, and apart, from runs that aren't among those timed here. Atoms count as bonded within 1.22 times the sum of their covalent radii plus 0.1 Å, and hollows of different stacking aren't told apart.", "search": "The learned potential PET-MAD began 18 scans and 40 guesses with the bonds half made, and refined the lowest, which it also tried at 24 other places. Another learned potential climbed from 32 copies of the lowest tops. DFT tried 3 of the lowest paths, and a lower one may exist. Moves between sites and conformers are taken to be faster than the step. One calculator jumped between all these structures, which is the likely cause of any warning on its trajectory's energy.", "known_errors": ["Against 15 barriers of small molecules on Ru, Rh, Ir and NiAl, derived from measurements (three are those of functionals that match molecular beams, one of them RPBE), the mean absolute error was 0.41 eV (46% of the mean size) in rev-vdW-DF2, 0.50 (55%) in r²SCAN+rVV10, 0.35 (39%) in optB88-vdW and 0.16 (18%) in RPBE. On average rev-vdW-DF2 put the 7 from the gas 0.56 eV (77%) too low, the 5 splittings on the surface 0.29 eV (31%) too low and the 3 recombinations 0.28 eV (22%) too high. In rev-vdW-DF2, 29 differences between them of over 0.2 eV (0.87 on average) were 58% off, and 86% had the right sign. So rev-vdW-DF2 missed our pass mark (0.2 eV and 25%, with differences under 50% off and 85% right in sign). RPBE met it. Trends between faces are barely tested. No measured case had a halogen, a precursor or a large ligand, or was on Mo or a silicide.", "A random 162 steps were searched again on PET-MAD alone, about three times as hard and from another seed. In rev-vdW-DF2 its top was over 0.1 eV lower (about 14% of a typical barrier) in 24, and that much higher in 11. Only 10 of the lower ones were converged saddles that lead to the products, and those were at most 0.5 eV lower.", "As a test of the program alone, VASP made r²SCAN+rVV10 single points on the same structures for 1099 steps of smaller fragments without spin. Its barriers differed from our DFT code's by a mean 0.004 eV (0.6% of their mean size), and by at most 0.03."], "outcome": "The top is a saddle that was converged on DFT's forces, with a negative curvature along its mode. DFT relaxations from its two sides gave the structures before and after it. Those could stop at 0.05 eV/Å, so either may be a shelf and no true minimum.", "top_above_the_reactants_eV": {"rev-vdW-DF2": 0.57, "r²SCAN+rVV10": 0.57, "optB88-vdW": 0.61, "RPBE": 0.63, "range": "0.06 eV, 10% of their mean size (0.04 eV without RPBE)"}, "reaction_energy_eV": {"rev-vdW-DF2": -0.12, "r²SCAN+rVV10": -0.19, "optB88-vdW": 0.0, "RPBE": 0.06, "range": "0.25 eV, of values near zero (0.19 eV without RPBE)", "signs": "differ, but only by RPBE's"}, "rates": {"about": "By transition-state theory, at kT/h over the highest in free energy of the top and the two sides, with no tunnelling, diffusion or count of equivalent paths. Where two fragments meet, a constant is per site, and is to be multiplied by both coverages. The adsorbate's atoms vibrate harmonically on a rigid slab, with imaginary modes and those under 50 cm⁻¹ raised to that, which understates the entropy of what is loosely bound.", "°C": [200, 300, 400], "forward": {"rev-vdW-DF2_zero_point_change_to_the_top_eV": -0.12, "rev-vdW-DF2_prefactor_over_the_top_at_300_°C_per_s": "4.5e+12", "log10_rate_constant_per_s": {"rev-vdW-DF2": [7.8, 8.7, 9.3], "r²SCAN+rVV10": [7.7, 8.6, 9.3], "optB88-vdW": [7.4, 8.3, 9.0], "RPBE": [7.1, 8.1, 8.8], "range": [0.7, 0.6, 0.5], "range_without_RPBE": [0.4, 0.4, 0.3]}}, "backward": {"rev-vdW-DF2_zero_point_change_to_the_top_eV": 0.03, "rev-vdW-DF2_prefactor_over_the_top_at_300_°C_per_s": "1.5e+13", "log10_rate_constant_per_s": {"rev-vdW-DF2": [5.4, 6.8, 7.8], "r²SCAN+rVV10": [4.6, 6.2, 7.2], "optB88-vdW": [6.3, 7.5, 8.4], "RPBE": [6.7, 7.9, 8.7], "range": [2.1, 1.7, 1.5], "range_without_RPBE": [1.7, 1.3, 1.2]}}}, "in_rev-vdW-DF2": {"apart": {"CH3*": "C to 2 Ru; H to 1 Ru", "CH2*": "C to 3 Ru; H to 1 Ru", "H*": "H to 2 Ru"}, "along_the_path": {"before": {"eV_against_the_top_on_the_structures_mesh": -0.4, "parting_C1–H3_Å": 1.15, "bonded": "C to 2 Ru; H to 1 Ru"}, "top": {"eV_against_the_top_on_the_structures_mesh": 0.0, "parting_C1–H3_Å": 1.63, "bonded": "C to 2 Ru; H to 1 Ru"}, "after": {"eV_against_the_top_on_the_structures_mesh": -0.58, "parting_C1–H3_Å": 3.08, "bonded": "C to 2 Ru; H to 3 Ru"}}, "at_the_top": {"bonds_to_the_slab_Å": {"C1–Ru(s)": [2.07, 2.09], "H3–Ru(s)": [1.66]}, "own_bonds_Å": {"C1–H2": 1.11, "C1–H4": 1.1}, "bader_charge_e": -0.35, "bader_charges_e": {"C1": -0.38, "H2": 0.05, "H3": -0.06, "H4": 0.05}, "work_function_eV": {"clean": 4.87, "with_it": 4.76}, "d_band_centre_of_the_bonded_atoms_when_clean_eV": -1.36, "largest_move_of_a_slab_atom_Å": 0.09, "wavenumbers_cm-1": "843i 117 291 354 506 514 799 930 1292 1822 2902 2989", "structure_Å": "C1 0.00 0.00 1.60; H2 -0.98 -0.12 2.10; H3 0.59 -1.52 1.66; H4 0.77 0.30 2.33; Ru(s) 0.15 -1.40 0.06; Ru(s) -0.12 1.40 0.08"}}, "run_times": ["a search for a fragment's poses with the learned potential PET-MAD (84 atoms): 162 s on 16 vCPUs (Intel Xeon).", "a search for a step's saddles with the learned potential PET-MAD (84 atoms): 857 s on 16 vCPUs (AMD EPYC).", "rev-vdW-DF2 search for a saddle and its ends in our DFT code, with the learned potential PET-MAD choosing the steps, 2 runs (84 atoms): 1,306 to 2,460 s each on 16 vCPUs (Intel Xeon).", "rev-vdW-DF2 relaxation of a slab in our DFT code (80 atoms): 45 s on 16 vCPUs (AMD EPYC).", "rev-vdW-DF2 single point on a slab in our DFT code, with a search for lower electronic states, 3 runs (80 to 84 atoms): 29 to 967 s each on 16 vCPUs (AMD EPYC, Intel Xeon).", "r²SCAN+rVV10 single point on a slab in our DFT code, with a search for lower electronic states, 2 runs (80 to 84 atoms): 156 to 481 s each on 16 vCPUs (AMD EPYC, Intel Xeon).", "optB88-vdW single point on a slab in our DFT code, with a search for lower electronic states, 2 runs (80 to 84 atoms): 54 to 205 s each on 16 vCPUs (AMD EPYC, Intel Xeon).", "RPBE single point on a slab in our DFT code, with a search for lower electronic states, 2 runs (80 to 84 atoms): 37 to 71 s each on 16 vCPUs (AMD EPYC).", "searches for saddles and their ends with a learned potential, and not DFT (84 atoms): 16 s on one shared H100.", "rev-vdW-DF2 force constants of an adsorbate by finite differences in our DFT code (84 atoms): 638 s on 16 vCPUs (Intel Xeon)."]}